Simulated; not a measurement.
{"formula": "(NH3OH)Cl", "space_group": "P2_1/c", "property": "effective masses", "method": {"name": "r²SCAN+rVV10 without spin–orbit coupling or phonons, as the bare bands' conductivity masses, averaged over each edge's carriers at 300 K", "program": "The DFT code and BoltzTraP2 26.3.1", "known_error": "We have no test on crystals of molecules, whose masses depend strongly on the functional, and whose real carriers often hop as small polarons."}, "notes": ["A carrier's mass is the harmonic mean over directions.", "The distance to the next band is the least at one k-point, among the states within 0.1 eV of the edge.", "Coordinates of k are in the reciprocal axes of the conventional cell.", "The remaining notes are on the crystal's structure and ground state.", "In a crystal of molecules, the gap in r²SCAN+rVV10 was typically 35 to 45% narrower than by G₀W₀ in our tests."], "structure": {"cell": {"a": 6.815, "b": 5.906, "c": 7.595, "beta": 121.03}, "sites": [["N", "4e", 0.2225, 0.1646, 0.2761], ["H", "4e", 0.0774, 0.1771, 0.131], ["H", "4e", 0.2127, 0.0256, 0.3546], ["H", "4e", 0.2605, 0.0168, 0.8226], ["H", "4e", 0.3701, 0.1526, 0.2689], ["Cl", "4e", 0.261, 0.6895, 0.1076], ["O", "4e", 0.2365, 0.1456, 0.894]], "relaxed_in": "r²SCAN+rVV10", "starting_structure": "a measured one from the Crystallography Open Database"}, "values": {"electron_mass_mₑ": 0.74, "electron_masses_by_direction_mₑ": {"at 6° from c": 0.58, "along b": 0.77, "at 6° from the normal to the bc plane": 0.99}, "electron_density_of_states_mass_mₑ": 1.2, "effective_density_of_conduction_states_at_300_K_per_cm3": 3.1e+19, "conduction_bottom_at": "near k = (0, 0.24, 0)", "distance_to_the_next_conduction_band_eV": 0.27, "hole_mass_mₑ": 2.9, "hole_masses_by_direction_mₑ": {"at 2° from the normal to the bc plane": 1.5, "at 2° from c": 3.9, "along b": 8.9}, "hole_density_of_states_mass_mₑ": 4.5, "effective_density_of_valence_states_at_300_K_per_cm3": 2.4e+20, "valence_top_at": "zone-boundary point k = (0.5, 0, 0)", "distance_to_the_next_valence_band_eV": 0.0}, "ground_state": {"method": "r²SCAN+rVV10", "program": "dft", "energy_above_hull_meV_per_atom": 230, "magnetic_order": "none"}, "run_times": {"this_property": ["r²SCAN+rVV10 single point with band energies, 5 runs (28 atoms, 36 k-points): from 4 s (bands at 70 k-points) to 24 s (bands at 282 k-points) on 16 vCPUs, summing to 64 s.", "r²SCAN+rVV10 single point with band energies (28 atoms, 36 k-points, bands at 1 k-point): 14 s on 4 vCPUs (Intel Xeon).", "BoltzTraP2, band interpolation and Boltzmann transport (28 atoms, 8 bands, 573 irreducible k-points): 9 s on 4 vCPUs (AMD EPYC).", "Together these used 19 vCPU-minutes."]}}